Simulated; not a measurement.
{"formula": "Mg2Pd5Pt", "space_group": "Pbam", "property": "orbital make-up of the electronic states", "method": {"name": "r²SCAN, with Löwdin's projections of the states", "program": "our DFT code", "known_error": "In our tests on 61 crystals, our DFT code and VASP agreed within 0.05 eV on a centre and 1 point on a share nine times in ten, but another choice of orbitals often changes a share by 10 to 60% of itself, and typically moves a centre by 0.1 eV, or by 0.3 for an early metal's d and 0.7 for a metal's p."}, "notes": ["Our DFT code projects the states on free atoms' orbitals, made orthogonal by Löwdin's method, and our own script averages over energy, so counts and shares are approximate.", "A shell's centre is the mean energy of the middle 80% of its filled states, over all its element's atoms, and its marks are the means around their 10% and 90% points. Its count includes its share of the bonds, so a formally empty shell has one too.", "Energies are from the Fermi level, and states are counted down to −12 eV. A shell may have gaps between its marks, so its centre is a mean and needn't be a level. Weight in a distant band can pull a mark far out, and the centre too.", "Densities of states are of both spins, and are converged to about 5%, except beside narrow peaks and in dips. Those at the Fermi level are averaged over about 0.1 eV, so beside a steep edge they take in its tail.", "The rest of the states lies in shells that aren't named, such as most elements' outer s, or in no orbital, as between the atoms. Most metals' empty p shells aren't projected on, so their neighbours' counts and shares take in part of that weight.", "These states are calculated without spin–orbit coupling, which would split Pt 5d."], "values": {"filled_shells": {"Pd 4d": {"electrons_per_atom": 9.4, "centre_eV": -2.66, "lower_mark_eV": -4.5, "upper_mark_eV": -0.9}, "Pt 5d": {"electrons_per_atom": 9.2, "centre_eV": -2.94, "lower_mark_eV": -4.7, "upper_mark_eV": -0.8}}, "states_at_the_fermi_level_per_eV_per_atom": 0.88, "mean_states_per_eV_per_atom_in_ranges_from_the_fermi_level": {"−1.5 to 0 eV": 1.19, "−0.3 to 0 eV": 0.96, "0 to 0.3 eV": 0.73, "0 to 1.5 eV": 0.32}, "shares_at_the_fermi_level_percent": {"Pd 4d": 64, "Pt 5d": 16, "the rest": 20}, "states_at_the_fermi_level_per_eV_per_atom_of_its_element": {"Pd 4d": 0.9, "Pt 5d": 1.14}}, "structure": {"cell": {"a": 5.544, "b": 11.089, "c": 3.953}, "sites": [["Mg", "4g", 0.2437, 0.1251, 0], ["Pd", "2b", 0, 0, 0.5], ["Pd", "4g", 0.2428, 0.3755, 0], ["Pd", "4h", 0.0102, 0.7496, 0.5], ["Pt", "2d", 0, 0.5, 0.5]], "relaxed_in": "r²SCAN", "starting_structure": "a calculated one from the Alexandria database"}, "ground_state": {"method": "r²SCAN", "program": "our DFT code", "energy_above_hull_meV_per_atom": 6, "magnetic_order": "none"}, "notes_on_the_results": {"notes": ["Within 1.5 eV of the Fermi level the density of states, per eV and atom and averaged over about 0.1 eV, is highest (2.31) at the lower end of that range. Within 1.5 eV of the Fermi level it is lowest (0.14) at the upper end of that range."]}, "run_times": {"this_property": ["Our DFT code, r²SCAN single point with density of states (16 atoms, 252 k-points, 1,224-point k-mesh for the density of states): 52 s on 16 vCPUs (AMD EPYC)."]}}